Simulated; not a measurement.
{"formula": "VNi15Sn4", "space_group": "P4/mmm", "property": "Mössbauer parameters", "of": {"nucleus": "119Sn"}, "method": {"name": "r²SCAN", "program": "dft", "known_error": "In our tests its isomer shifts missed 27 measured ones by 0.12 mm/s on average, and its splittings were typically a quarter off, and too large for tin(II)."}, "notes": ["The parameters are for atoms at rest. Velocities are for the γ ray of 23.87 keV. The splitting has the sign of eQVzz, for the excited level's tabulated quadrupole moment Q of −132 mb (Stone, IAEA, INDC(NDS)-0833, 2021). A site's number counts its element's sites in the structure's order.", "The isomer shift is against CaSnO₃ or SnO₂, from the density at the nucleus by a straight line that is fitted to the measured shifts of 27 sites. How well it ranks similar crystals hasn't been tested.", "Spin–orbit coupling is left out, which can move the gradients at and beside Sn. In our tests it moved some heavy elements' by next to nothing, and Bi's in Bi₂Se₃ by over half."], "values": {"sites": {"Sn1": {"isomer_shift_mm_per_s": 1.37, "quadrupole_splitting_mm_per_s": -0.12, "Vzz_1e21_V_per_m2": 1.41, "asymmetry": 0, "Vzz_axis": "along c"}, "Sn2": {"isomer_shift_mm_per_s": 1.39, "quadrupole_splitting_mm_per_s": 0.0, "Vzz_1e21_V_per_m2": 0.044, "asymmetry": 0, "Vzz_axis": "along c"}}, "mean_isomer_shift_mm_per_s": 1.38}, "structure": {"cell": {"a": 3.662, "c": 18.187}, "sites": [["V", "1a", 0, 0, 0], ["Ni", "1c", 0.5, 0.5, 0], ["Ni", "2e", 0, 0.5, 0.5], ["Ni", "2h", 0.5, 0.5, 0.1928], ["Ni", "2h", 0.5, 0.5, 0.3973], ["Ni", "4i", 0, 0.5, 0.0896], ["Ni", "4i", 0, 0.5, 0.2956], ["Sn", "2g", 0, 0, 0.1948], ["Sn", "2g", 0, 0, 0.3984]], "relaxed_in": "r²SCAN", "starting_structure": "a calculated one from the Alexandria database"}, "ground_state": {"method": "r²SCAN", "program": "dft", "energy_above_hull_meV_per_atom": 4, "magnetic_order": "none"}, "notes_on_the_results": {"notes": ["By Löwdin's projections, Sn1's valence shell holds 1.46 s and 3.09 p electrons, of which the p orbital along the axis of Vzz holds 1.04 electrons, and the two across it 1.03 each on average; Sn2's valence shell holds 1.46 s and 3.03 p electrons, of which the p orbital along the axis of Vzz holds 1.02 electrons, and the two across it 1.01 each on average. These counts move charge from anions to cations, so they compare only between sites with like neighbours, and to about 0.03 electron. In our tests an imbalance of under 0.2 electron followed the gradient poorly. In a few test crystals an s electron was worth about +3.6 mm/s of shift, and a p electron −0.4."]}, "run_times": {"this_property": ["r²SCAN single point with electric field gradients, 2 runs (20 atoms): 45 s (392 k-points) and 51 s (864 k-points) on 16 vCPUs.", "r²SCAN single point (20 atoms, 900 k-points): 65 s on 16 vCPUs (AMD EPYC).", "Together these used 43 vCPU-minutes."]}}